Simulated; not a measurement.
{"formula": "PdBe5", "space_group": "F-43m", "property": "Raman spectrum", "method": {"name": "harmonic modes at Γ, from force constants by perturbation theory in r²SCAN", "program": "The DFT code, with our own scripts for the modes and their symmetries", "known_error": "In our tests on 8 metals, half of 23 measured Raman lines were met within 2.1%, but three were 13 to 15% off."}, "notes": ["The lines' areas aren't calculated.", "The k-points can move a metal's low modes far: in our tests a denser mesh raised one by half in one metal, and made a large imaginary one real in another."], "caution": "Some of these results are doubtful; see the notes after them.", "structure": {"cell": {"a": 5.975}, "sites": [["Pd", "4a", 0, 0, 0], ["Be", "4c", 0.25, 0.25, 0.25], ["Be", "16e", 0.6248, 0.6248, 0.6248]], "relaxed_in": "r²SCAN", "starting_structure": "a calculated one from the Materials Project"}, "values": {"lines_allowed_by_symmetry": 5, "strongest_line_cm-1": null, "strongest_line_percent_of_area": null, "strongest_line_efficiency_1e-9_per_cm_per_sr": null, "total_efficiency_1e-9_per_cm_per_sr": null, "lines": [{"frequency_cm-1": 283, "symmetry": "T2", "kinetic_energy_and_motion": "Be 72%, Pd 28%"}, {"frequency_cm-1": 392, "symmetry": "T2", "kinetic_energy_and_motion": "Be 99%"}, {"frequency_cm-1": 565, "symmetry": "E", "kinetic_energy_and_motion": "Be 100%"}, {"frequency_cm-1": 739, "symmetry": "T2", "kinetic_energy_and_motion": "Be 100%"}, {"frequency_cm-1": 873, "symmetry": "A1", "kinetic_energy_and_motion": "Be 100%"}], "optical_modes_by_where_symmetry_allows_them": {"Raman": "A1 + E", "Raman and infrared": "3T2", "neither Raman nor infrared": "T1"}}, "ground_state": {"method": "r²SCAN", "program": "dft", "energy_above_hull_meV_per_atom": 0, "magnetic_order": "none"}, "notes_on_the_results": {"notes": ["In r²SCAN the crystal has no gap, so any laser would be in resonance.", "A separate calculation of its harmonic spectrum, by frozen waves, found no imaginary mode at its own wavevectors."]}, "run_times": {"this_property": ["r²SCAN DFPT Γ-point phonons with their ground state (6 atoms, 12×12×12 k-mesh): 83 s on 16 vCPUs (Intel Xeon)."]}}